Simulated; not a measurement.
{"formula": "Ag2In2Te3S", "space_group": "C2", "property": "point defect", "of": {"defect": "N on S's site"}, "method": {"name": "r²SCAN+rVV10 supercell at one k-point, searched from several starting structures in PBEsol, corrected for its size, and set against HSE06's band edges", "program": "VASP 6.6.1, with our DFT code for the band edges and the permittivity, and pydefect 0.10.1 for the correction", "known_error": "Twenty-four acceptors' levels were 0.26 eV from measured ones on average, and mostly too deep; formation energies were 0.5 eV off for Schottky and Frenkel pairs, nearly all in halides, and a like calculation of neutral oxygen vacancies was 0.8 eV off."}, "notes": ["Charges from +1 to −1 were calculated, in a supercell of 48 atoms whose images lie 11.8 Å apart. There, at one mean-value k-point, away from Γ, VASP relaxed ten defect structures with PBEsol, and then, with r²SCAN+rVV10, the best at each charge that the defect held. A relaxation stops, often at its first step in the second functional, once it is predicted to gain under 4 meV more in the first or 8 meV in the second, and that gain is counted. One that runs out of steps may have up to 50 meV left. The size correction (after Kumagai and Oba) uses a static permittivity of 11.6 to 12.4 by axis.", "N₂ is taken as no richer than at 1000 K and 1 bar, and all else is at 0 K.", "Only the nearest neighbours are listed, so longer bonds may be left out.", "The remaining notes are on the crystal's structure and ground state.", "r²SCAN+rVV10 puts Cu's and Ag's filled d levels too high, so such a compound's gap is typically 0.6 to 1.1 eV too narrow, and can close.", "With spin–orbit coupling a gap in r²SCAN+rVV10 is usually too narrow, so it needn't be nearer the real one than the gap without."], "caution": "Some of these results are doubtful; see the notes after them.", "structure": {"cell": {"a": 13.753, "b": 6.366, "c": 6.272, "beta": 116.12}, "sites": [["Ag", "4c", 0.1113, 0, 0.8247], ["In", "4c", 0.1216, 0.4691, 0.3816], ["Te", "2a", 0, 0.735, 0], ["Te", "4c", 0.248, 0.2225, 0.2353], ["S", "2b", 0, 0.2532, 0.5]], "relaxed_in": "r²SCAN+rVV10", "starting_structure": "a calculated one, made by putting other elements into a structure from the Materials Project or the Crystallography Open Database and relaxing it with the learned potential PET-OMat"}, "values": {"host_band_gap_eV": 1.06, "stable_charges": [0, -1], "transition_levels": [{"charges": "0/-1", "above_valence_band_eV": 0.04, "below_conduction_band_eV": 1.02, "kind": "shallow acceptor"}], "formation_energy_with_fermi_level_at_valence_band_top_eV": {"0": 3.44, "-1": 3.48}, "formation_energy_with_fermi_level_in_mid_gap_eV": 2.94, "growth_for_these_energies": {"favours_the_defect": "most", "chemical_potentials_from_elements_at_0_K_eV": {"N": -1.03, "S": -0.77}, "in_equilibrium_with": ["the phases into which the crystal would decompose, in its place", "elemental Ag", "N₂ gas at 1000 K and 1 bar", "solid Ag₂Te from the Materials Project", "solid AgIn₅S₈ from the Materials Project", "solid AgInTe₂ from the Materials Project"]}}, "ground_state": {"method": "r²SCAN+rVV10", "program": "our DFT code", "energy_above_hull_meV_per_atom": 22, "magnetic_order": "none"}, "notes_on_the_results": {"notes": ["Aligned by the mean electrostatic potential, HSE06's valence-band top lies 0.29 eV below r²SCAN+rVV10's, and its conduction-band bottom 0.18 eV above r²SCAN+rVV10's, whose gap is 0.59 eV with the supercell's settings. These values leave out spin–orbit coupling, which narrows the ground state's gap by 0.11 eV. Unless it is said below, a deep level stays put while those edges move, so its depth changes by that edge's shift.", "The level (0/−1) is shallow: no deeper state of its hole was found by a search that began in PBEsol, and a hydrogen-like model with a calculated band mass of 0.4 free-electron masses binds it by roughly 0.039 eV.", "At a charge of −1, it has 2 In at 2.10 Å and 2 Ag at 2.20 Å, where S had 2 Ag at 2.52 Å and 2 In at 2.52 Å.", "These energies put the crystal 22 meV per atom above its competing phases of other formulas, which is within the functional's error, so it is taken as level with them, which narrows the chemical potentials' range or fixes them.", "With the Fermi level at the valence-band top, the formation energy is 6.01 eV at a charge of +1. By these runs that charge is never stable, and in a larger cell the defect may not keep it."]}, "run_times": {"this_property": ["Our DFT code, r²SCAN single point, 2 runs (8 atoms): 9 s (36 k-points) and 50 s (147 k-points) on 4 vCPUs.", "Our DFT code, r²SCAN single point with band energies, 3 runs (8 atoms): from 18 s (96 k-points, bands at 5 k-points) to 88 s (96 k-points, bands at 141 k-points) on 4 vCPUs, summing to 2.1 min.", "Our DFT code, HSE06 single point with band energies (8 atoms, 60 k-points, bands at 1 k-point): 2.1 min on 16 vCPUs (AMD EPYC).", "Our DFT code, HSE06 single point (8 atoms, 60 k-points): 2.0 min on 16 vCPUs (AMD EPYC).", "Our DFT code, r²SCAN DFPT Γ-point phonons, permittivity and Born charges with their ground state (8 atoms, 147 k-points, further k-points of its own for the field's response): 9.1 min on 4 vCPUs (Intel Xeon 6975P-C).", "pydefect, finite-size charge corrections, 9 runs: 2 s each on 4 vCPUs (AMD EPYC), summing to 18 s.", "Its runs, timed or not, include those on the perfect crystal, and any on an element, but not those behind its hull of competing phases."]}}